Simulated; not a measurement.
{"series": "Defects on Al's site in AlP, at a charge of −2, as scatterers of heat", "what_changes": "the guest", "about": "These values are gathered from the members' own records, and the series may have further members that aren't given here. A pair of members is compared in the methods that have both. The methods disagree on it if two put it in opposite orders, each by more than any stated margin, and it's otherwise too close to tell if one is within that margin. Signs are counted likewise. A percentage is null where the mean size is within the margin. Agreement between methods doesn't show that they're right.", "quantities": [{"quantity": "the thermal resistivity that 1e20 defects per cm³ add at 300 K, in m K/kW", "methods_and_checks": ["Each value is from VASP's force constants in that method, our T-matrix for one defect, and phono3py's Boltzmann equation, with our own sum over the three lowest branches. HSE06 and PBEsol take part of their force constants from r²SCAN, so the three aren't independent. Scattering by free carriers is left out, and for dopants that give them the measured added resistivity is typically four times r²SCAN's. For other impurities r²SCAN's is typically off by a factor of 1.6, either way. Both missed our pass mark of 1.5. Defects nearly always lower the conductivity, so the tally of signs says little here."], "members": [{"member": "Na", "r²SCAN": 11.6, "HSE06": 11.8, "PBEsol": 13.5}, {"member": "Cu", "r²SCAN": 9.92, "HSE06": 10.3, "PBEsol": 9.81}], "agreement": {"all methods": {"on_each_member's_sign": {"agree": 2, "disagree": 0}, "on_each_pair's_order": {"agree": 1, "disagree": 0}}, "HSE06 against r²SCAN": {"on_each_member's_sign": {"agree": 2, "disagree": 0}, "on_each_pair's_order": {"agree": 1, "disagree": 0}, "mean_difference": 0.29, "mean_absolute_difference_as_percent_of_the_mean_size": 2.7, "mean_absolute_difference_in_changes_between_members_as_percent_of_their_mean_size": 10.7}, "PBEsol against r²SCAN": {"on_each_member's_sign": {"agree": 2, "disagree": 0}, "on_each_pair's_order": {"agree": 1, "disagree": 0}, "mean_difference": 0.895, "mean_absolute_difference_as_percent_of_the_mean_size": 9.3, "mean_absolute_difference_in_changes_between_members_as_percent_of_their_mean_size": 119.6}}}, {"quantity": "the fall in the conductivity, as a mean over directions, at 300 K with 1e20 defects per cm³, in per cent", "methods_and_checks": ["Each value is from VASP's force constants in that method, our T-matrix for one defect, and phono3py's Boltzmann equation, with our own sum over the three lowest branches. HSE06 and PBEsol take part of their force constants from r²SCAN, so the three aren't independent. Scattering by free carriers is left out, and for dopants that give them the measured added resistivity is typically four times r²SCAN's. For other impurities r²SCAN's is typically off by a factor of 1.6, either way. Both missed our pass mark of 1.5. Defects nearly always lower the conductivity, so the tally of signs says little here."], "members": [{"member": "Na", "r²SCAN": 55.5, "HSE06": 55.8, "PBEsol": 53.2}, {"member": "Cu", "r²SCAN": 51.6, "HSE06": 52.4, "PBEsol": 45.3}], "agreement": {"margin": 1.0, "all methods": {"on_each_member's_sign": {"agree": 2, "disagree": 0}, "on_each_pair's_order": {"agree": 1, "disagree": 0}}, "HSE06 against r²SCAN": {"on_each_member's_sign": {"agree": 2, "disagree": 0}, "on_each_pair's_order": {"agree": 1, "disagree": 0}, "mean_difference": 0.55, "mean_absolute_difference_as_percent_of_the_mean_size": 1.0, "mean_absolute_difference_in_changes_between_members_as_percent_of_their_mean_size": 12.8}, "PBEsol against r²SCAN": {"on_each_member's_sign": {"agree": 2, "disagree": 0}, "on_each_pair's_order": {"agree": 1, "disagree": 0}, "mean_difference": -4.3, "mean_absolute_difference_as_percent_of_the_mean_size": 8.0, "mean_absolute_difference_in_changes_between_members_as_percent_of_their_mean_size": 102.6}}}, {"quantity": "the guest's mean stiffness against being moved alone, as a change in per cent from that of the atom that it replaces", "methods_and_checks": ["Each value is from VASP's force constants in that method, our T-matrix for one defect, and phono3py's Boltzmann equation, with our own sum over the three lowest branches. HSE06 and PBEsol take part of their force constants from r²SCAN, so the three aren't independent. Scattering by free carriers is left out, and for dopants that give them the measured added resistivity is typically four times r²SCAN's. For other impurities r²SCAN's is typically off by a factor of 1.6, either way. Both missed our pass mark of 1.5."], "members": [{"member": "Na", "r²SCAN": -53.0, "HSE06": -54.0, "PBEsol": -54.0}, {"member": "Cu", "r²SCAN": -50.0, "HSE06": -52.0, "PBEsol": -41.0}], "agreement": {"margin": 2.0, "all methods": {"on_each_member's_sign": {"agree": 2, "disagree": 0}, "on_each_pair's_order": {"agree": 0, "disagree": 0, "too_close_to_tell": 1}}, "HSE06 against r²SCAN": {"on_each_member's_sign": {"agree": 2, "disagree": 0}, "on_each_pair's_order": {"agree": 0, "disagree": 0, "too_close_to_tell": 1}, "mean_difference": -1.5, "mean_absolute_difference_as_percent_of_the_mean_size": 2.9, "mean_absolute_difference_in_changes_between_members_as_percent_of_their_mean_size": 33.3}, "PBEsol against r²SCAN": {"on_each_member's_sign": {"agree": 2, "disagree": 0}, "on_each_pair's_order": {"agree": 1, "disagree": 0}, "mean_difference": 4.0, "mean_absolute_difference_as_percent_of_the_mean_size": 9.7, "mean_absolute_difference_in_changes_between_members_as_percent_of_their_mean_size": 333.3}}}]}